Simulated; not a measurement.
{"title": "On SnF₄(001), one Sn atom takes 2 PMe₃", "sort": "ligand addition", "process": "A model of a step in thermal atomic layer etching. Materials and reagents are varied systematically, so this pair needn't be a known or workable etch.", "surface": "SnF₄(001). The reacting atom is one of the top Sn atoms, chosen for its low coordination. It starts with 6 F as neighbours, of which 2 F are terminal.", "notation": "Each energy is that of its equation's right side less the left, so it's negative where energy is released. What isn't in square brackets is a gas. PMe₃ is trimethylphosphine.", "series": [{"series": "On fluorides and fluorinated surfaces, a metal atom takes 2 PMe₃", "what_changes": "the surface", "here": "SnF₄(001)"}, {"series": "On SnF₄(001), one Sn atom takes 2 of a neutral base", "what_changes": "the ligand", "here": "PMe₃"}, {"series": "On SnF₄(001), one Sn atom takes one PMe₃ after another", "what_changes": "their number", "here": 2}], "method": {"slab": "The slab was cut from the crystal, at r²SCAN+rVV10's lattice, as a stoichiometric and nonpolar one whose ending the learned potential PET-MAD chose. Both its sides were relaxed in r²SCAN+rVV10 before its lowest atoms were held. For this record DFT relaxed all but the 40 held atoms of the slab's 150 (Sn₃₀F₁₂₀), in a periodic cell of 12.84 by 12.84 Å at 90° (1.65 nm²) that is 30 Å high.", "dft": "Plane-wave PAW DFT in our DFT code, with a cutoff of 570 eV (around which the plane waves fade out), the Γ point alone, Gaussian smearing of 0.02 eV and a dipole correction. Each gas is one molecule in a box, at the same cutoff. Structures were converged on r²SCAN+rVV10's own forces, to 0.03 eV/Å unless a doubt says otherwise, by our optimiser, in which a learned potential only chooses the next point. Each energy is then a single point with a search for lower electronic states, magnetic ones included. The values in HSE06-D3(BJ), rev-vdW-DF2, RPBE and ωB97M-V are such single points on r²SCAN+rVV10's structures, and not those methods' own minima or saddles. RPBE has no dispersion term, so can put a state that dispersion binds, as it does a large adsorbed molecule, far too high.", "search": "Each changed surface was searched with the potential PET-MAD-S 1.6, learned from r²SCAN without spin, with D3(BJ) added, in 144 to 624 relaxations from random starts, short hot dynamics, ligands placed anew and hops of anions. Only forms in which every ligand is whole and bonded to the reacting atom, and no other metal atom has moved by over 1.6 Å, were counted. Those counts include a deeper search, from new starts and with more moves of anions, for the surface with 2 PMe₃ on its Sn atom and the surface without its Sn atom and 4 F. The vacancy was also searched without the limit on moves, which gained 0.1 eV at most. Molecules' shapes and spins were searched with the learned potential OrbMol-v2. DFT relaxed the lowest one or few of each, and its own lowest is given. A lower form may exist.", "crystal": "The bulk crystal is SnF₄ in the space group I4/mmm, relaxed in r²SCAN+rVV10, with a 6×6×7 mesh of k-points."}, "known_errors": ["This sort of step hasn't been checked against measurements on surfaces.", "A search with twice the effort and another seed led DFT to a form of one of the changed surfaces over 0.1 eV lower in 11 of 46 repeated cases (by up to 1.33 eV). Those repeats were made without any deeper search. On halides, slabs with 1.5 to 2.1 times the atoms changed 12 cases' energies by 0.076 eV on average (2.1% of their mean size), and by at most 0.22. VASP, on the same structures and where it found the same total moments, changed 26 cases' energies by 0.035 eV on average (1.3% of their mean size), and by at most 0.18. A finer k-mesh changed 24 cases' energies by 0.007 eV on average (0.2% of their mean size), and by at most 0.08.", "With two or more ligands on the atom, one search alone can miss a far lower form. ", "Molecules and crystals passed our check of the changes between like cases, against measured or tabulated enthalpies, which include the vibrations that these energies lack. r²SCAN+rVV10's mean errors, with their shares of the enthalpies' mean size, were 0.17 eV (5%) for 19 sublimations of halides, 0.10 eV (9%) for 13 gaseous dimers and adducts, 0.31 eV (33%) for 9 gas reactions that each exchange two to four F for Cl (half of it from InF₃ alone) and 0.33 eV (35%) for 4 reactions that form gaseous acetylacetonates. In the first two groups its values mostly lie above the enthalpies. On r²SCAN+rVV10's structures the four shares were 4, 8, 50 and 52% in HSE06-D3(BJ); 11, 10, 39 and 46% in rev-vdW-DF2; 43, 42, 41 and 53% in RPBE; 4, 5, 35 and 24% in ωB97M-V.", "Energies are electronic ones, extrapolated to no smearing, with no zero-point, thermal or entropy terms and no spin–orbit coupling. They hold for this slab and coverage, and the slab's size wasn't varied for this case.", "These are differences between minima. No barrier was calculated, nor any decomposition of the ligands, and each gas is the one written molecule, though some would condense or form larger ones."], "values": [{"quantity": "energy to take up the last ligand", "definition": "[the surface with 1 PMe₃ on its Sn atom] + PMe₃ → [the surface with 2 PMe₃ on its Sn atom]", "eV": {"r²SCAN+rVV10": 0.24, "HSE06-D3(BJ)": 0.1, "rev-vdW-DF2": 0.18, "RPBE": 0.42, "ωB97M-V": 0.3}, "agreement": "The 4 methods with dispersion agree on the sign, and span 0.20 eV, or 83% of r²SCAN+rVV10's value. RPBE, without dispersion, has the same sign as r²SCAN+rVV10."}, {"quantity": "energy for the atom to leave with its ligands", "definition": "[the surface with 2 PMe₃ on its Sn atom] → [the surface without its Sn atom and 4 F] + SnF₄(PMe₃)₂", "eV": {"r²SCAN+rVV10": 4.11, "HSE06-D3(BJ)": 3.75, "rev-vdW-DF2": 3.27, "RPBE": 1.07, "ωB97M-V": 3.95}, "agreement": "The 4 methods with dispersion agree on the sign, and span 0.84 eV, or 20% of r²SCAN+rVV10's value. RPBE, without dispersion, has the same sign as r²SCAN+rVV10."}, {"quantity": "energy for the atom to leave as its plain halide", "definition": "[the starting surface] → [the surface without its Sn atom and 4 F] + SnF₄", "eV": {"r²SCAN+rVV10": 4.56, "HSE06-D3(BJ)": 4.04, "rev-vdW-DF2": 3.28, "RPBE": 1.47, "ωB97M-V": 4.3}, "agreement": "The 4 methods with dispersion agree on the sign, and span 1.28 eV, or 28% of r²SCAN+rVV10's value. RPBE, without dispersion, has the same sign as r²SCAN+rVV10."}, {"quantity": "energy of the whole removal from this site", "definition": "[the starting surface] + 2 PMe₃ → [the surface without its Sn atom and 4 F] + SnF₄(PMe₃)₂", "eV": {"r²SCAN+rVV10": 1.8, "HSE06-D3(BJ)": 1.45, "rev-vdW-DF2": 0.87, "RPBE": -0.19, "ωB97M-V": 1.83}, "agreement": "The 4 methods with dispersion agree on the sign, and span 0.96 eV, or 53% of r²SCAN+rVV10's value. RPBE, without dispersion, has the opposite sign to r²SCAN+rVV10."}, {"quantity": "energy of the whole removal from the bulk crystal", "definition": "[one Sn atom's share of the bulk crystal] + 2 PMe₃ → SnF₄(PMe₃)₂", "eV": {"r²SCAN+rVV10": -0.63, "HSE06-D3(BJ)": -0.85, "rev-vdW-DF2": -0.94, "RPBE": -1.37, "ωB97M-V": -0.5}, "agreement": "The 4 methods with dispersion agree on the sign, and span 0.44 eV, or 70% of r²SCAN+rVV10's value. RPBE, without dispersion, has the same sign as r²SCAN+rVV10."}], "notes": ["In the search for the surface with 1 PMe₃ on its Sn atom, the learned potential met a form 0.38 eV below its own lowest, in which a ligand broke up or bonded to another atom than a metal's, and which DFT didn't calculate. That form was passed over, so the state may be metastable.", "In the search for the surface with 2 PMe₃ on its Sn atom, the learned potential met a form 2.81 eV below its own lowest, in which a ligand broke up or bonded to another atom than a metal's, and which DFT didn't calculate. That form was passed over, so the state may be metastable.", "With 2 PMe₃, the Sn atom has moved 2.9 Å from its site, and is already partly removed.", "In r²SCAN+rVV10 the last PMe₃'s uptake costs energy. Only forms that hold it on this Sn atom were counted, so that state may be a forced one, whose energy includes the cost of opening the site, or a lower form was missed. The bonds that tie the atom to the surface fall from 5 to 2."], "states": {"about": "All of these are r²SCAN+rVV10's, unless a key names another method. An atom's number is its place in the cell, and a bonded neighbour is any atom within about 1.3 times the sum of the covalent radii. A slab's gap and edges are those of the whole thin slab at its k-points, surface states and underside included, so they aren't the material's own. Where a molecule has no bound empty level, its LUMO is a state of its box. The dipole is the whole cell's, and is positive where its positive end is on top. Numbers differ from state to state. Positions are those of the reacting atom, its ligands and their bonded neighbours, or of the atoms around a vacancy, with the vacuum along +z.", "each": [{"state": "the starting surface", "formula": "Sn₃₀F₁₂₀", "bonded_neighbours_Å": {"Sn13": "F79 1.87, F80 1.89, F78 2.03, F83 2.03, F117 2.03, F92 2.03"}, "bonds_that_tie_it_to_the_surface_Å": {"Sn13": [2.03, 2.03, 2.03, 2.03]}, "bader_charges_e": {"Sn13": 2.87}, "gap_eV": {"r²SCAN+rVV10": 4.47, "HSE06-D3(BJ)": 5.94}, "band_edges_from_the_vacuum_eV": {"r²SCAN+rVV10": {"highest_filled": -11.32, "lowest_empty": -6.85}, "HSE06-D3(BJ)": {"highest_filled": -12.55, "lowest_empty": -6.61}}, "dipole_e_Å": 0.0, "positions_Å": "Sn13 6.42 0.00 15.54; F78 7.06 1.93 15.56; F79 6.42 0.00 17.41; F80 6.42 0.00 13.65; F83 8.35 -0.64 15.56; F92 5.78 -1.93 15.56; F117 4.49 0.64 15.56"}, {"state": "the surface with 1 PMe₃ on its Sn atom", "formula": "Sn₃₀PC₃H₉F₁₂₀", "other_starts_relaxed_by_dft_lie_higher_by_eV": [0.06, 0.06], "bonded_neighbours_Å": {"Sn13": "F80 1.88, F79 2.11, F78 2.12, F117 2.15, F83 2.15, F92 2.24, P151 2.52"}, "bonds_that_tie_it_to_the_surface_Å": {"Sn13": [2.11, 2.12, 2.15, 2.15, 2.24]}, "ligands'_bonds_to_metal_atoms_Å": ["PMe₃: P151–Sn13 2.52"], "rise_from_its_starting_place_Å": 0.21, "bader_charges_e": {"Sn13": 2.47, "P151": 1.92, "sum over the ligands": 0.68}, "gap_eV": {"r²SCAN+rVV10": 4.0, "HSE06-D3(BJ)": 4.88}, "dipole_e_Å": 1.63}, {"state": "the surface with 2 PMe₃ on its Sn atom", "formula": "Sn₃₀P₂C₆H₁₈F₁₂₀", "other_starts_relaxed_by_dft_lie_higher_by_eV": [0.24, 0.24, 0.65, 0.65, 0.69, 0.69], "bonded_neighbours_Å": {"Sn13": "F83 1.94, F92 1.94, F117 2.11, F115 2.32, P151 2.57, P164 2.63"}, "bonds_that_tie_it_to_the_surface_Å": {"Sn13": [2.11, 2.32]}, "ligands'_bonds_to_metal_atoms_Å": ["PMe₃: P151–Sn13 2.57", "PMe₃: P164–Sn13 2.63"], "rise_from_its_starting_place_Å": 2.28, "bader_charges_e": {"Sn13": 2.21, "P151": 1.85, "P164": 1.78, "sum over the ligands": 1.0}, "gap_eV": {"r²SCAN+rVV10": 3.31, "HSE06-D3(BJ)": 4.15}, "band_edges_from_the_vacuum_eV": {"r²SCAN+rVV10": {"highest_filled": -7.0, "lowest_empty": -3.69}, "HSE06-D3(BJ)": {"highest_filled": -7.57, "lowest_empty": -3.42}}, "dipole_e_Å": 2.89, "positions_Å": "Sn13 8.14 -0.51 17.82; F83 9.05 1.20 17.69; F92 7.72 -2.40 17.80; F115 10.23 -1.32 17.25; F117 8.40 -0.66 15.73; P151 5.80 0.28 18.54; C152 4.51 -0.89 18.11; C153 5.89 0.24 20.35; C154 5.40 1.97 18.11; H155 3.58 -0.56 18.57; H156 4.80 -1.89 18.45; H157 4.41 -0.90 17.03; H158 4.92 0.55 20.74; H159 6.09 -0.78 20.69; H160 6.66 0.92 20.71; H161 6.20 2.63 18.45; H162 4.45 2.23 18.58; H163 5.32 2.04 17.03; P164 9.64 -0.99 19.92; C165 11.23 -0.15 19.70; C166 9.10 -0.51 21.59; C167 9.93 -2.77 19.99; H168 11.06 0.87 19.35; H169 11.77 -0.14 20.64; H170 11.80 -0.67 18.94; H171 8.17 -1.01 21.85; H172 8.96 0.57 21.64; H173 9.87 -0.80 22.30; H174 10.27 -3.12 19.02; H175 10.68 -3.00 20.75; H176 9.00 -3.28 20.21"}, {"state": "PMe₃", "formula": "PC₃H₉", "bader_charges_e": {"P1": 1.6}}, {"state": "the surface without its Sn atom and 4 F", "formula": "Sn₂₉F₁₁₆", "other_starts_relaxed_by_dft_lie_higher_by_eV": [0.0, 0.07, 0.16], "bonded_neighbours_Å": {"F82": "Sn4 1.90", "F78": "Sn21 1.90", "F77": "Sn10 1.86", "F79": "Sn20 1.90", "Sn21": "F113 1.88, F78 1.90, F114 1.92, F123 2.08, F112 2.10, F143 2.13", "Sn15": "F92 1.86, F93 1.88, F102 2.00, F124 2.01, F91 2.04", "Sn10": "F77 1.86, F70 1.88, F67 2.00, F68 2.01, F69 2.04", "Sn20": "F105 1.89, F79 1.90, F111 2.02, F75 2.03, F99 2.04, F110 2.04"}, "gap_eV": {"r²SCAN+rVV10": 3.42, "HSE06-D3(BJ)": 4.88}, "dipole_e_Å": 0.05, "positions_Å": "Sn10 7.72 16.62 15.20; Sn15 5.11 9.08 15.18; Sn20 5.14 15.41 11.73; Sn21 2.71 14.12 15.61; F77 7.22 15.30 16.40; F78 4.50 13.52 15.63; F79 5.30 15.49 13.62; F82 8.34 12.18 15.63"}, {"state": "SnF₄(PMe₃)₂", "formula": "SnP₂C₆H₁₈F₄", "other_starts_relaxed_by_dft_lie_higher_by_eV": [0.11], "bonded_neighbours_Å": {"Sn1": "F2 1.97, F3 1.97, F4 1.99, F5 1.99, P19 2.56, P6 2.56"}, "bader_charges_e": {"Sn1": 2.42, "F2": -0.77, "F3": -0.77, "F4": -0.78, "F5": -0.78, "P6": 1.8, "P19": 1.8}, "homo_lumo_gap_eV": {"r²SCAN+rVV10": 5.95, "HSE06-D3(BJ)": 6.55}, "positions_Å": "Sn1 9.65 9.11 10.97; F2 9.68 11.04 10.56; F3 7.82 8.97 10.26; F4 11.53 9.23 11.63; F5 9.62 7.19 11.47; P6 8.77 9.49 13.35; C7 7.20 8.62 13.57; C8 9.92 8.79 14.55; C9 8.49 11.21 13.81; H10 7.36 7.57 13.32; H11 6.47 9.02 12.86; H12 6.83 8.71 14.59; H13 9.55 8.89 15.57; H14 10.08 7.74 14.30; H15 10.88 9.31 14.45; H16 9.42 11.76 13.71; H17 8.11 11.30 14.83; H18 7.77 11.65 13.12; P19 10.72 8.54 8.71; C20 11.80 9.89 8.18; C21 9.55 8.23 7.37; C22 11.76 7.07 8.88; H23 11.20 10.80 8.08; H24 12.30 9.66 7.24; H25 12.53 10.06 8.97; H26 10.07 7.99 6.44; H27 8.93 9.11 7.23; H28 8.91 7.40 7.66; H29 11.13 6.24 9.20; H30 12.27 6.83 7.95; H31 12.49 7.27 9.67"}, {"state": "SnF₄", "formula": "SnF₄", "bonded_neighbours_Å": {"Sn1": "F5 1.88, F4 1.88, F2 1.88, F3 1.88"}, "bader_charges_e": {"Sn1": 2.72, "F5": -0.68}}]}, "run_times": ["r²SCAN+rVV10 relaxation in our DFT code, with the learned potential PET-MAD choosing the steps, 20 runs (145 to 176 atoms): 55 to 635 s each on 16 vCPUs (AMD EPYC, Intel Xeon).", "r²SCAN+rVV10 single point in our DFT code, with a search for lower electronic states, 20 runs (145 to 176 atoms): 74 to 290 s each on 16 vCPUs (AMD EPYC, AMD EPYC 9755, Intel Xeon, Intel Xeon 6975P-C).", "search for low forms with the learned potential PET-MAD and D3(BJ), 7 runs (145 to 176 atoms): 1,946 to 9,326 s each on 16 vCPUs (AMD EPYC, Intel Xeon).", "search for low forms with the learned potential PET-MAD and D3(BJ) (150 atoms): 3,029 s on 32 vCPUs (AMD EPYC).", "rev-vdW-DF2 single point in our DFT code, with a search for lower electronic states, 5 runs (145 to 176 atoms): 54 to 382 s each on 16 vCPUs (AMD EPYC, Intel Xeon).", "RPBE single point in our DFT code, with a search for lower electronic states, 5 runs (145 to 176 atoms): 41 to 105 s each on 16 vCPUs (AMD EPYC, Intel Xeon).", "HSE06-D3(BJ) single point in our DFT code, with a search for lower electronic states, 2 runs (145 to 150 atoms): 19 to 20 s each on one H200.", "ωB97M-V single point in our DFT code, with a search for lower electronic states, 2 runs (145 to 150 atoms): 34 to 40 s each on one H200.", "HSE06-D3(BJ) single point in our DFT code, with a search for lower electronic states, 2 runs (163 to 176 atoms): 23 to 24 s each on one H100.", "ωB97M-V single point in our DFT code, with a search for lower electronic states, 2 runs (163 to 176 atoms): 46 to 49 s each on one H100.", "search for a molecule's low forms with the learned potential OrbMol-v2, 3 runs (5 to 31 atoms): 13 to 259 s each on 8 vCPUs (AMD EPYC).", "r²SCAN+rVV10 relaxation of a molecule in our DFT code, with the learned potential OrbMol-v2 choosing the steps, 4 runs (5 to 31 atoms): 15 to 75 s each on 16 vCPUs (AMD EPYC, Intel Xeon).", "r²SCAN+rVV10 single point of a molecule in our DFT code, with a search for lower electronic states, 2 runs (5 to 13 atoms): 35 to 38 s each on 8 vCPUs (AMD EPYC).", "rev-vdW-DF2 single point of a molecule in our DFT code, with a search for lower electronic states, 2 runs (5 to 13 atoms): 20 to 22 s each on 8 vCPUs (AMD EPYC).", "RPBE single point of a molecule in our DFT code, with a search for lower electronic states, 2 runs (5 to 13 atoms): 10 to 13 s each on 8 vCPUs (AMD EPYC).", "HSE06-D3(BJ) single point of a molecule in our DFT code, with a search for lower electronic states (13 atoms): 32 s on 8 vCPUs (AMD EPYC).", "ωB97M-V single point of a molecule in our DFT code, with a search for lower electronic states (13 atoms): 83 s on 8 vCPUs (AMD EPYC).", "r²SCAN+rVV10 single point of a molecule in our DFT code, with a search for lower electronic states, 2 runs (31 atoms): 49 to 120 s each on 16 vCPUs (AMD EPYC, Intel Xeon).", "rev-vdW-DF2 single point of a molecule in our DFT code, with a search for lower electronic states (31 atoms): 95 s on 16 vCPUs (Intel Xeon).", "RPBE single point of a molecule in our DFT code, with a search for lower electronic states (31 atoms): 40 s on 16 vCPUs (Intel Xeon).", "HSE06-D3(BJ) single point of a molecule in our DFT code, with a search for lower electronic states (31 atoms): 13 s on one H100.", "ωB97M-V single point of a molecule in our DFT code, with a search for lower electronic states (31 atoms): 30 s on one H100.", "HSE06-D3(BJ) single point of a molecule in our DFT code, with a search for lower electronic states (5 atoms): 10 s on one H200.", "ωB97M-V single point of a molecule in our DFT code, with a search for lower electronic states (5 atoms): 13 s on one H200.", "HSE06-D3(BJ) single point in our DFT code, with a search for lower electronic states (145 atoms): 587 s on 16 vCPUs (Intel Xeon 6975P-C).", "ωB97M-V single point in our DFT code, with a search for lower electronic states (145 atoms): 1,337 s on 16 vCPUs (AMD EPYC).", "r²SCAN+rVV10 single point of the bulk crystal in our DFT code, with a search for lower electronic states (5 atoms): 7 s on 16 vCPUs (AMD EPYC).", "rev-vdW-DF2 single point of the bulk crystal in our DFT code, with a search for lower electronic states (5 atoms): 5 s on 16 vCPUs (AMD EPYC).", "RPBE single point of the bulk crystal in our DFT code, with a search for lower electronic states (5 atoms): 6 s on 16 vCPUs (AMD EPYC).", "HSE06-D3(BJ) single point of the bulk crystal in our DFT code, with a search for lower electronic states (5 atoms): 16 s on one H200.", "ωB97M-V single point of the bulk crystal in our DFT code, with a search for lower electronic states (5 atoms): 18 s on one H100."]}